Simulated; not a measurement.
{"material": "amorphous SiO₂/largely crystalline HfO₂ with an oxide layer of 50% Tb and 50% W", "family": "dipole layers between amorphous silica and largely crystalline hafnia", "design": {"dopant": "W", "codopant": "Tb", "share": 50}, "added_cations_1e14_per_cm2": {"Tb": 3.63, "W": 3.63}, "method": "Learned potentials made this structure. NEP89 quenched the two films, and PET-MAD relaxed them, and then, with every mass set to 25 u, melted the middle of the stack at 5000 K, held it at 3200 K for 4.5 ps, cooled it to 1400 K in 9 ps and then to 100 K, and relaxed it. r²SCAN in our DFT code at 500 eV (PAW, Γ point, dipole correction) then relaxed it for up to 12 steps, towards 0.12 eV/Å. Atoms tagged 0 stayed where the potentials put them, and those tagged 2 moved as one body. The undoped stacks' and crystalline oxides' values were calculated beforehand in our DFT code, with the same PAW files. A threshold shift is the vacuum step of a blank, which is the same stack with a layer of HfO₂, less this stack's. The learned potential is poor for open 4f shells, so it melted Y in place of Tb, and only the DFT relaxation tells the two apart. There Tb is trivalent, with its 4f electrons held in the core, so their levels are left out of the gap.", "check_against_measurements": "This method missed its check: for six elements, differences between mean shifts were 0.32 V off, where 0.25 was allowed and predicting no change gives 0.44. That supports a large change's direction, and not its size. The other quantities are unchecked. No measured shift was compared for Tb. No measured shift was compared for W.", "limits": "There is no silicon channel, gate metal or fixed charge, and the layer was put at the interface by hand. The potentials have no explicit long-range electrostatics. PET-MAD's energies favour large dipoles more than r²SCAN's do, so it probably exaggerates differences between layers. The slab's free faces can set its gap. The melt's height is fixed by an assumed volume for each oxide, which the added thickness mostly repeats.", "note": "This is one small glass. Its step scatters from glass to glass by 0.6 to 1.2 V, depending on the layer, so only the mean of many is a prediction. A state's shares are as our DFT code divides it among the atoms, and another division would give other shares.", "caution": "Some of these results are doubtful; see the notes after them.", "zero_of_the_shifts": "The blank only adds HfO₂ to HfO₂, which should shift nothing, yet its vacuum step lies 0.26 ± 0.05 V from that of the stack with no layer, for an unknown cause. So the zero of these shifts is unsure by about that much, and those from the blank were mostly more negative than the measured ones. This layer's mean shift is negative from the blank and positive from the stack with no layer, so the calculation doesn't show which way it moves a threshold.", "threshold_shift_of_all_cells_V": {"mean": -0.208, "standard_error": 0.063, "cells": 125, "mean_from_the_stack_with_no_layer": 0.048}, "r2SCAN": {"vacuum_step_hafnia_less_silica_eV": -0.845, "slab_gap_eV": 3.649, "highest_filled_state_shares": {"O": 0.94, "Si": 0.0, "Hf": 0.01, "W": 0.0, "Tb": 0.05}, "lowest_empty_state_shares": {"O": 0.4, "Si": 0.0, "Hf": 0.06, "W": 0.54, "Tb": 0.0}, "threshold_shift_V": -0.039, "largest_force_left_eV_per_angstrom": 0.388, "dopants": {"Tb": {"effective_coordination_number": 5.08, "oxygen_bond_angstrom": 2.262, "share_of_its_oxygens_on_Si": 0.0, "share_of_its_oxygens_on_Hf": 0.5}, "W": {"effective_coordination_number": 4.17, "oxygen_bond_angstrom": 1.805, "share_of_its_oxygens_on_Si": 0.0, "share_of_its_oxygens_on_Hf": 0.41}}, "Si_O_Si_bridges": 48, "oxygens_on_one_Si": 0, "O_O_bonds": 0}, "structure_from_the_learned_potentials": {"cell_angstrom": [10.5, 10.5, 30.0], "elements": "O Si O O O O Si O O O Si O O Si O O Si Si Si O O Si O O O Si Si O Si O O O Si O O Si Si O O Si O Si O Si O O O O Si Si O O Si O O Si O O Si O O O O O O O Si O O O Si O O O Hf O O O O O Hf O O Hf O O Hf O O O Hf O O O Hf O O O Hf O Hf O O O O O O O O O O O Hf O O Hf Hf Hf O O Hf O O Hf Hf Hf Hf Hf Hf Hf O O O Hf Hf Hf O O O O O O Hf O W O O O W O W O O W O O O O Tb O O O Tb O Tb O O Tb O O", "tags": "01001000101100110111010010110011010010011000100000010010000101110110111111221222111211221221211221211122211212222211212222212122211111112111121211111111111111111111111111", "positions_angstrom": [[7.891, 5.193, 6.332], [9.347, 1.799, 10.39], [6.822, 0.282, 8.062], [1.609, 0.13, 8.013], [1.855, 1.586, 10.303], [0.536, 1.276, 5.891], [8.693, 3.921, 6.997], [8.406, 7.182, 8.034], [3.514, 9.028, 11.956], [0.491, 7.145, 7.926], [8.825, 4.687, 10.108], [7.818, 1.714, 9.878], [2.058, 3.404, 5.383], [9.74, 7.282, 8.972], [9.683, 6.098, 10.123], [7.062, 8.89, 9.919], [4.563, 2.6, 8.271], [2.39, 8.001, 11.398], [3.282, 5.126, 11.487], [7.307, 5.022, 10.602], [5.439, 8.671, 7.766], [10.007, 9.36, 11.149], [3.94, 5.146, 5.244], [1.858, 6.798, 5.653], [2.528, 6.483, 12.08], [4.308, 0.776, 5.942], [6.047, 5.973, 10.99], [0.932, 8.724, 11.666], [6.03, 9.64, 8.916], [7.02, 7.79, 5.86], [6.025, 9.805, 12.09], [3.955, 1.13, 11.892], [7.302, 1.797, 8.328], [9.88, 8.755, 9.641], [4.41, 7.724, 5.498], [0.564, 7.515, 6.33], [7.123, 8.737, 11.542], [9.622, 7.086, 5.702], [4.414, 2.258, 5.194], [3.159, 2.251, 11.026], [9.822, 0.505, 11.289], [1.221, 1.483, 8.815], [6.127, 2.892, 8.369], [3.434, 6.524, 5.98], [4.889, 5.2, 11.836], [3.928, 3.719, 7.316], [5.436, 10.142, 5.585], [4.317, 1.161, 7.534], [8.194, 6.815, 6.453], [3.628, 3.622, 5.728], [8.135, 2.38, 7.044], [8.587, 3.728, 19.522], [0.884, 2.815, 6.312], [3.536, 6.479, 7.59], [10.133, 1.55, 9.006], [1.424, 10.497, 6.391], [8.848, 4.271, 8.557], [2.868, 0.084, 5.654], [5.616, 8.594, 6.149], [9.48, 3.378, 10.903], [0.703, 9.109, 6.072], [6.682, 7.186, 11.925], [3.076, 5.236, 9.876], [4.811, 10.182, 9.855], [10.112, 3.799, 6.223], [4.074, 2.674, 9.78], [3.678, 6.573, 9.173], [1.507, 2.741, 7.828], [5.25, 6.62, 9.706], [8.701, 8.801, 11.951], [4.562, 10.171, 11.476], [2.789, 7.791, 9.817], [8.25, 6.347, 18.954], [7.983, 8.964, 19.441], [10.086, 0.685, 23.277], [8.339, 10.069, 22.99], [10.019, 1.159, 21.16], [6.587, 9.747, 24.802], [8.337, 7.345, 22.798], [8.334, 2.096, 22.79], [10.086, 5.05, 19.228], [1.529, 1.208, 14.618], [3.167, 3.296, 20.791], [4.836, 8.6, 24.379], [10.227, 8.741, 20.672], [6.6, 6.553, 21.091], [1.335, 8.601, 24.383], [1.335, 4.823, 22.992], [0.83, 3.606, 19.828], [4.835, 10.07, 22.987], [8.335, 3.347, 24.376], [7.098, 3.81, 17.309], [8.336, 4.82, 22.99], [10.075, 6.2, 21.063], [8.429, 7.525, 20.684], [3.087, 2.054, 24.746], [3.09, 7.306, 24.755], [0.023, 0.885, 17.181], [6.586, 5.934, 23.281], [3.208, 0.795, 21.149], [6.575, 4.618, 18.992], [7.445, 9.048, 14.127], [4.834, 4.822, 22.991], [6.582, 7.306, 24.75], [6.585, 2.055, 24.744], [3.024, 6.051, 21.062], [5.026, 7.187, 14.424], [4.832, 7.347, 22.795], [4.779, 5.805, 19.145], [4.834, 2.096, 22.79], [10.082, 2.053, 24.749], [1.335, 10.071, 22.99], [3.085, 0.685, 23.275], [1.332, 7.349, 22.8], [4.794, 4.758, 15.7], [8.148, 2.068, 20.671], [8.337, 8.599, 24.381], [1.444, 1.996, 20.748], [3.084, 9.747, 24.803], [1.332, 2.098, 22.793], [4.834, 3.347, 24.376], [10.087, 9.746, 24.806], [10.083, 7.304, 24.758], [1.383, 7.504, 20.583], [10.085, 5.937, 23.284], [3.17, 9.83, 19.459], [1.334, 3.349, 24.378], [6.588, 0.684, 23.275], [3.084, 5.937, 23.283], [7.964, 8.042, 17.528], [8.617, 1.148, 18.96], [10.169, 4.749, 17.337], [4.816, 8.682, 19.264], [3.031, 4.654, 19.347], [4.708, 7.288, 20.607], [4.88, 2.123, 20.602], [6.585, 4.495, 24.804], [3.022, 8.606, 21.066], [6.469, 3.438, 20.667], [6.54, 0.918, 21.135], [4.713, 2.178, 16.099], [10.085, 4.494, 24.806], [9.999, 10.17, 19.152], [3.084, 4.495, 24.806], [7.679, 0.054, 15.072], [2.677, 0.609, 17.061], [6.259, 6.954, 16.817], [1.35, 0.547, 19.417], [0.702, 0.121, 15.649], [9.618, 10.343, 14.753], [3.697, 2.003, 17.48], [2.806, 3.609, 11.878], [3.023, 6.803, 16.587], [4.675, 6.474, 15.979], [6.379, 0.999, 14.33], [2.541, 3.403, 17.695], [4.452, 0.946, 18.905], [7.27, 9.837, 16.684], [7.471, 6.801, 14.419], [7.384, 4.792, 14.116], [1.761, 8.541, 18.808], [8.948, 7.177, 16.032], [6.532, 3.21, 15.162], [1.408, 8.97, 15.667], [0.82, 7.296, 16.966], [4.784, 3.354, 18.8], [8.296, 1.864, 15.636], [9.15, 2.734, 17.362], [1.412, 6.069, 19.006], [9.874, 8.777, 17.737]]}, "structure_after_r2SCAN": {"cell_angstrom": [10.5, 10.5, 30.0], "elements": "O Si O O O O Si O O O Si O O Si O O Si Si Si O O Si O O O Si Si O Si O O O Si O O Si Si O O Si O Si O Si O O O O Si Si O O Si O O Si O O Si O O O O O O O Si O O O Si O O O Hf O O O O O Hf O O Hf O O Hf O O O Hf O O O Hf O O O Hf O Hf O O O O O O O O O O O Hf O O Hf Hf Hf O O Hf O O Hf Hf Hf Hf Hf Hf Hf O O O Hf Hf Hf O O O O O O Hf O W O O O W O W O O W O O O O Tb O O O Tb O Tb O O Tb O O", "tags": "01001000101100110111010010110011010010011000100000010010000101110110111111221222111211221221211221211122211212222211212222212122211111112111121211111111111111111111111111", "positions_angstrom": [[7.891, 5.193, 6.332], [9.342, 1.799, 10.395], [6.822, 0.282, 8.062], [1.609, 0.13, 8.013], [1.85, 1.599, 10.3], [0.536, 1.276, 5.891], [8.693, 3.921, 6.997], [8.406, 7.182, 8.034], [3.514, 9.019, 11.945], [0.491, 7.145, 7.926], [8.824, 4.691, 10.104], [7.817, 1.72, 9.876], [2.058, 3.404, 5.383], [9.74, 7.282, 8.972], [9.69, 6.095, 10.118], [7.034, 8.88, 9.95], [4.563, 2.6, 8.271], [2.373, 8.005, 11.397], [3.263, 5.134, 11.481], [7.303, 5.04, 10.597], [5.439, 8.671, 7.766], [9.975, 9.354, 11.175], [3.94, 5.146, 5.244], [1.858, 6.798, 5.653], [2.51, 6.486, 12.074], [4.308, 0.776, 5.942], [6.024, 5.981, 10.945], [0.912, 8.717, 11.671], [6.03, 9.64, 8.916], [7.02, 7.79, 5.86], [6.018, 9.852, 12.088], [3.931, 1.129, 11.88], [7.302, 1.797, 8.328], [9.846, 8.744, 9.667], [4.41, 7.724, 5.498], [0.564, 7.515, 6.33], [7.093, 8.737, 11.59], [9.622, 7.086, 5.702], [4.414, 2.258, 5.194], [3.154, 2.259, 11.02], [9.817, 0.502, 11.286], [1.221, 1.483, 8.815], [6.127, 2.892, 8.369], [3.434, 6.524, 5.98], [4.873, 5.224, 11.809], [3.928, 3.719, 7.316], [5.436, 10.142, 5.585], [4.317, 1.161, 7.534], [8.194, 6.815, 6.453], [3.628, 3.622, 5.728], [8.135, 2.38, 7.044], [7.871, 3.381, 19.943], [0.884, 2.815, 6.312], [3.536, 6.479, 7.59], [10.133, 1.556, 9.011], [1.424, 10.497, 6.391], [8.848, 4.271, 8.557], [2.868, 0.084, 5.654], [5.616, 8.594, 6.149], [9.465, 3.382, 10.907], [0.703, 9.109, 6.072], [6.608, 7.179, 11.933], [3.054, 5.239, 9.871], [4.799, 10.181, 9.847], [10.112, 3.799, 6.223], [4.072, 2.683, 9.779], [3.653, 6.576, 9.168], [1.507, 2.741, 7.828], [5.234, 6.616, 9.665], [8.665, 8.833, 12.001], [4.551, 10.178, 11.469], [2.768, 7.792, 9.814], [7.515, 5.992, 19.402], [7.185, 8.602, 19.803], [9.295, 0.422, 23.725], [7.548, 9.806, 23.438], [9.249, 0.918, 21.64], [5.796, 9.484, 25.25], [7.546, 7.082, 23.246], [7.543, 1.832, 23.239], [9.32, 4.75, 19.674], [0.992, 0.902, 15.165], [2.412, 3.003, 21.268], [4.044, 8.336, 24.828], [9.416, 8.446, 21.101], [5.809, 6.281, 21.529], [0.544, 8.338, 24.831], [0.544, 4.559, 23.441], [0.118, 3.344, 20.275], [4.044, 9.806, 23.436], [7.544, 3.083, 24.825], [6.364, 3.456, 17.753], [7.545, 4.557, 23.439], [9.29, 5.907, 21.508], [7.634, 7.216, 21.107], [2.296, 1.791, 25.195], [2.299, 7.042, 25.203], [-0.675, 0.517, 17.556], [5.795, 5.671, 23.73], [2.423, 0.51, 21.582], [5.83, 4.362, 19.386], [7.034, 8.816, 14.208], [4.042, 4.558, 23.44], [5.791, 7.043, 25.198], [5.794, 1.791, 25.193], [2.193, 5.766, 21.524], [4.652, 6.915, 15.082], [4.041, 7.083, 23.243], [3.954, 5.416, 19.704], [4.042, 1.832, 23.239], [9.291, 1.79, 25.198], [0.544, 9.807, 23.438], [2.294, 0.422, 23.724], [0.541, 7.085, 23.249], [4.07, 4.422, 16.22], [7.399, 1.74, 21.093], [7.546, 8.335, 24.829], [0.663, 1.698, 21.202], [2.293, 9.484, 25.251], [0.541, 1.834, 23.241], [4.043, 3.083, 24.825], [9.296, 9.482, 25.254], [9.292, 7.04, 25.207], [0.597, 7.223, 21.038], [9.294, 5.673, 23.733], [2.402, 9.573, 19.844], [0.543, 3.085, 24.827], [5.796, 0.42, 23.723], [2.293, 5.673, 23.732], [7.14, 7.67, 17.901], [7.926, 0.79, 19.395], [9.426, 4.437, 17.781], [3.97, 8.319, 19.651], [2.213, 4.298, 19.81], [3.894, 6.975, 21.047], [4.132, 1.849, 21.07], [5.794, 4.231, 25.253], [2.215, 8.33, 21.468], [5.722, 3.153, 21.044], [5.776, 0.634, 21.592], [3.967, 1.773, 16.534], [9.294, 4.23, 25.255], [9.28, 9.763, 19.512], [2.292, 4.231, 25.255], [6.973, -0.29, 15.337], [2.097, 0.119, 17.758], [5.405, 6.407, 17.742], [0.535, 0.259, 19.884], [-0.019, -0.19, 16.006], [8.967, 10.22, 15.002], [3.004, 1.654, 17.971], [2.802, 3.614, 11.877], [2.386, 6.537, 17.03], [4.059, 6.126, 16.556], [5.66, 0.623, 14.599], [1.756, 2.972, 18.148], [3.807, 0.631, 19.424], [6.445, 9.327, 16.834], [6.835, 6.493, 14.531], [6.562, 4.454, 14.488], [0.872, 8.301, 19.236], [7.964, 6.79, 16.344], [5.779, 2.852, 15.596], [0.637, 8.636, 16.052], [0.156, 6.974, 17.439], [3.986, 3.024, 19.21], [7.492, 1.453, 16.096], [8.422, 2.389, 17.818], [0.648, 5.795, 19.442], [9.055, 8.371, 18.079]]}, "notes_on_the_results": {"known_limit": "Where our DFT code holds a lanthanide's 4f shell in the core, it uses pslibrary's PAW files with an added f projector. That projector was set by agreement with VASP, so a repeat in VASP isn't wholly independent. "}, "run_times": ["melt and quench of 2 cells with the learned potential PET-MAD, 64 runs (170 atoms): 2,822 to 5,839 s each on 4 vCPUs (AMD EPYC, Intel Xeon).", "r²SCAN relaxation in our DFT code, 128 runs (170 atoms): 163 to 1,241 s each on 16 vCPUs (AMD EPYC, Intel Xeon).", "HSE06 single point in our DFT code, 3 runs (170 atoms): 606 to 1,069 s each on 16 vCPUs (AMD EPYC, Intel Xeon)."]}